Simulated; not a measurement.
{"material": "amorphous SiO₂/largely crystalline HfO₂ with an oxide layer of 50% Dy and 50% W", "family": "dipole layers between amorphous silica and largely crystalline hafnia", "design": {"dopant": "Dy", "codopant": "W", "share": 50}, "added_cations_1e14_per_cm2": {"Dy": 3.63, "W": 3.63}, "method": "Learned potentials made this structure. NEP89 quenched the two films, and PET-MAD relaxed them, and then, with every mass set to 25 u, melted the middle of the stack at 5000 K, held it at 3200 K for 4.5 ps, cooled it to 1400 K in 9 ps and then to 100 K, and relaxed it. r²SCAN in our DFT code at 500 eV (PAW, Γ point, dipole correction) then relaxed it for up to 12 steps, towards 0.12 eV/Å. Atoms tagged 0 stayed where the potentials put them, and those tagged 2 moved as one body. The undoped stacks' and crystalline oxides' values were calculated beforehand in our DFT code, with the same PAW files. A threshold shift is the vacuum step of a blank, which is the same stack with a layer of HfO₂, less this stack's. The learned potential is poor for open 4f shells, so it melted Y in place of Dy, and only the DFT relaxation tells the two apart. There Dy is trivalent, with its 4f electrons held in the core, so their levels are left out of the gap.", "check_against_measurements": "This method missed its check: for six elements, differences between mean shifts were 0.32 V off, where 0.25 was allowed and predicting no change gives 0.44. That supports a large change's direction, and not its size. The other quantities are unchecked. Measured with Dy alone, in other stacks: about −0.25 V from a 1 nm cap, of which an unknown share reached the interface (Van Elshocht et al., Journal of Vacuum Science and Technology B 27, 209, 2009). No measured shift was compared for W.", "limits": "There is no silicon channel, gate metal or fixed charge, and the layer was put at the interface by hand. The potentials have no explicit long-range electrostatics. PET-MAD's energies favour large dipoles more than r²SCAN's do, so it probably exaggerates differences between layers. The slab's free faces can set its gap. The melt's height is fixed by an assumed volume for each oxide, which the added thickness mostly repeats.", "note": "This is one small glass. Its step scatters from glass to glass by 0.6 to 1.2 V, depending on the layer, so only the mean of many is a prediction. A state's shares are as our DFT code divides it among the atoms, and another division would give other shares.", "caution": "Some of these results are doubtful; see the notes after them.", "zero_of_the_shifts": "The blank only adds HfO₂ to HfO₂, which should shift nothing, yet its vacuum step lies 0.26 ± 0.05 V from that of the stack with no layer, for an unknown cause. So the zero of these shifts is unsure by about that much, and those from the blank were mostly more negative than the measured ones.", "threshold_shift_of_all_cells_V": {"mean": -0.297, "standard_error": 0.073, "cells": 128, "mean_from_the_stack_with_no_layer": -0.032}, "r2SCAN": {"vacuum_step_hafnia_less_silica_eV": -1.646, "slab_gap_eV": 3.213, "highest_filled_state_shares": {"O": 0.95, "Si": 0.03, "Hf": 0.0, "W": 0.0, "Dy": 0.01}, "lowest_empty_state_shares": {"O": 0.4, "Si": 0.0, "Hf": 0.06, "W": 0.53, "Dy": 0.01}, "threshold_shift_V": -0.056, "largest_force_left_eV_per_angstrom": 0.11, "dopants": {"Dy": {"effective_coordination_number": 4.15, "oxygen_bond_angstrom": 2.179, "share_of_its_oxygens_on_Si": 0.47, "share_of_its_oxygens_on_Hf": 0.27}, "W": {"effective_coordination_number": 4.65, "oxygen_bond_angstrom": 1.847, "share_of_its_oxygens_on_Si": 0.11, "share_of_its_oxygens_on_Hf": 0.63}}, "Si_O_Si_bridges": 44, "oxygens_on_one_Si": 8, "O_O_bonds": 0}, "structure_from_the_learned_potentials": {"cell_angstrom": [10.5, 10.5, 30.0], "elements": "O O O O O Si Si Si Si O Si Si O O O O O O O O Si Si O O Si Si O O O O Si O O Si Si O O Si O O Si Si Si Si O Si O O O O O O Si Si O O O Si O O O O O Si O O O O O Si O O Hf O Hf Hf Hf Hf O O O O O O O O O O O Hf O O O O O O O O O O O O O O Hf Hf Hf O O O O O Hf Hf Hf O O O O O Hf Hf Hf Hf Hf Hf O Hf O Hf Hf O O O O O Hf Hf O O Hf O O O O O W W Dy O O O O O O O O W Dy O O O O Dy W Dy O O O O", "tags": "01101001111001001110010101100011110000111111101110000111000000000011100122111121112121122122212112121221121221212121121212212222112211112122211211111111111111111111111111", "positions_angstrom": [[1.5, 6.109, 8.662], [9.199, 1.575, 12.027], [0.245, 9.82, 11.753], [9.453, 1.032, 5.336], [8.266, 9.548, 12.254], [4.208, 8.184, 6.341], [9.647, 2.476, 6.13], [7.544, 8.539, 13.329], [0.684, 8.252, 11.692], [3.636, 9.334, 10.264], [8.028, 4.91, 9.528], [3.072, 6.487, 8.529], [7.533, 4.379, 8.032], [4.989, 7.554, 11.809], [8.498, 3.562, 5.717], [2.8, 2.696, 7.655], [2.28, 1.658, 9.942], [0.382, 3.278, 10.818], [7.515, 4.395, 18.635], [9.347, 2.106, 7.694], [7.524, 4.675, 6.445], [9.428, 3.146, 11.59], [7.769, 8.031, 7.774], [2.923, 3.925, 11.364], [6.704, 9.218, 7.804], [0.067, 6.726, 8.99], [6.998, 6.04, 10.176], [3.265, 4.152, 5.57], [8.193, 6.123, 6.061], [9.105, 8.671, 5.534], [1.838, 2.636, 11.178], [6.307, 1.392, 13.851], [9.11, 0.287, 9.844], [5.258, 0.988, 12.71], [9.963, 10.041, 5.847], [0.976, 9.902, 5.328], [5.645, 8.907, 6.619], [2.952, 1.328, 8.519], [6.111, 9.031, 13.801], [0.35, 5.973, 15.904], [6.236, 6.409, 11.577], [3.614, 7.91, 10.986], [9.306, 0.06, 11.466], [4.377, 3.844, 12.094], [9.468, 5.645, 9.431], [2.338, 2.895, 6.098], [10.109, 4.221, 18.256], [3.554, 6.634, 10.04], [7.332, 7.033, 12.622], [3.351, 7.867, 7.694], [0.69, 3.065, 5.966], [9.98, 10.101, 7.469], [4.397, 5.188, 6.208], [4.963, 10.21, 9.931], [5.976, 9.16, 9.243], [5.427, 5.022, 11.805], [5.934, 4.643, 6.005], [2.359, 10.478, 5.943], [3.961, 5.355, 7.777], [3.424, 9.337, 5.521], [2.252, 0.192, 7.575], [2.692, 1.472, 5.348], [4.458, 0.77, 8.783], [8.807, 7.499, 6.667], [10.143, 7.243, 7.53], [4.354, 6.725, 5.594], [0.349, 7.82, 10.15], [8.261, 3.633, 10.51], [9.446, 4.101, 12.871], [9.003, 0.622, 8.251], [7.481, 0.161, 7.821], [0.039, 7.268, 12.751], [3.794, 5.072, 24.244], [4.944, 3.321, 24.668], [10.136, 8.168, 19.926], [3.677, 3.186, 17.972], [0.722, 0.33, 17.663], [4.884, 7.201, 17.41], [10.194, 3.33, 24.672], [4.317, 3.968, 13.735], [4.465, 5.022, 18.8], [3.764, 2.918, 20.21], [2.502, 3.328, 24.619], [9.024, 6.305, 20.436], [5.265, 5.072, 22.855], [2.594, 7.021, 17.41], [0.908, 6.925, 21.009], [5.264, 8.574, 22.852], [10.191, 10.329, 24.667], [6.896, 8.582, 20.198], [7.749, 10.328, 24.618], [7.791, 8.578, 22.661], [5.265, 1.575, 22.85], [1.29, 3.44, 21.094], [2.499, 10.325, 24.615], [4.034, 2.678, 15.971], [1.581, 0.337, 15.97], [2.543, 1.58, 22.66], [1.337, 9.121, 19.025], [2.542, 8.579, 22.655], [3.808, 0.234, 20.319], [4.941, 10.324, 24.665], [4.939, 6.822, 24.667], [8.219, 8.335, 18.728], [0.044, 4.935, 20.254], [1.13, 10.33, 23.142], [2.062, 1.615, 20.444], [7.792, 5.076, 22.663], [10.19, 6.826, 24.668], [2.359, 8.093, 12.019], [7.748, 6.831, 24.618], [6.863, 7.39, 16.828], [6.383, 3.324, 23.143], [8.954, 1.288, 20.742], [1.133, 3.331, 23.144], [4.362, 8.473, 16.108], [3.98, 0.302, 13.542], [7.794, 1.58, 22.662], [6.327, 3.272, 21.034], [7.751, 3.328, 24.62], [3.4, 5.172, 20.468], [3.792, 8.573, 24.241], [9.042, 8.577, 24.246], [5.425, 1.619, 20.15], [6.379, 6.824, 23.143], [9.045, 5.076, 24.247], [2.498, 6.829, 24.611], [3.797, 1.574, 24.243], [3.575, 7.081, 20.579], [7.471, 4.97, 20.523], [6.38, 10.325, 23.142], [0.014, 8.579, 22.856], [2.266, 1.741, 18.375], [9.081, 9.779, 20.627], [6.479, 6.748, 20.996], [5.3, 1.948, 18.205], [9.046, 1.579, 24.247], [2.833, 8.941, 20.477], [0.015, 1.583, 22.856], [2.543, 5.074, 22.658], [1.128, 6.828, 23.14], [4.678, 5.506, 16.121], [6.486, 10.495, 20.93], [0.014, 5.078, 22.854], [5.337, 8.425, 19.01], [0.053, 6.78, 18.471], [8.658, 3.045, 17.935], [3.365, 4.789, 15.065], [2.414, 1.656, 14.518], [9.094, 3.574, 20.733], [5.618, 0.119, 11.353], [8.387, 8.441, 14.806], [7.87, 1.76, 19.118], [2.86, 6.32, 14.315], [1.863, 5.021, 19.206], [4.868, 2.35, 11.874], [7.129, 10.215, 16.646], [1.248, 5.901, 17.442], [6.074, 1.652, 15.925], [1.436, 10.266, 21.182], [2.407, 4.432, 16.833], [9.781, 9.354, 17.07], [1.772, 1.83, 12.536], [4.105, 8.593, 14.049], [8.092, 8.76, 16.654], [0.305, 5.419, 13.752], [9.837, 1.75, 17.289], [0.129, 1.357, 19.746], [1.795, 3.88, 14.498], [7.731, 3.035, 16.423]]}, "structure_after_r2SCAN": {"cell_angstrom": [10.5, 10.5, 30.0], "elements": "O O O O O Si Si Si Si O Si Si O O O O O O O O Si Si O O Si Si O O O O Si O O Si Si O O Si O O Si Si Si Si O Si O O O O O O Si Si O O O Si O O O O O Si O O O O O Si O O Hf O Hf Hf Hf Hf O O O O O O O O O O O Hf O O O O O O O O O O O O O O Hf Hf Hf O O O O O Hf Hf Hf O O O O O Hf Hf Hf Hf Hf Hf O Hf O Hf Hf O O O O O Hf Hf O O Hf O O O O O W W Dy O O O O O O O O W Dy O O O O Dy W Dy O O O O", "tags": "01101001111001001110010101100011110000111111101110000111000000000011100122111121112121122122212112121221121221212121121212212222112211112122211211111111111111111111111111", "positions_angstrom": [[1.5, 6.109, 8.662], [9.13, 1.609, 12.006], [0.209, 9.877, 11.737], [9.453, 1.032, 5.336], [8.201, 9.587, 12.196], [4.208, 8.184, 6.341], [9.647, 2.476, 6.13], [7.457, 8.596, 13.263], [0.64, 8.315, 11.632], [3.606, 9.337, 10.21], [7.998, 4.938, 9.518], [3.072, 6.487, 8.529], [7.533, 4.379, 8.032], [4.939, 7.602, 11.774], [8.498, 3.562, 5.717], [2.8, 2.696, 7.655], [2.242, 1.656, 9.916], [0.297, 3.293, 10.73], [7.207, 4.603, 18.321], [9.347, 2.106, 7.694], [7.524, 4.675, 6.445], [9.359, 3.166, 11.538], [7.769, 8.031, 7.774], [2.835, 3.965, 11.275], [6.704, 9.218, 7.804], [0.065, 6.736, 8.985], [6.936, 6.05, 10.149], [3.265, 4.152, 5.57], [8.193, 6.123, 6.061], [9.105, 8.671, 5.534], [1.758, 2.674, 11.094], [6.226, 1.501, 13.765], [9.102, 0.31, 9.834], [5.189, 1.09, 12.629], [9.963, 10.041, 5.847], [0.976, 9.902, 5.328], [5.645, 8.907, 6.619], [2.952, 1.328, 8.519], [6.021, 9.093, 13.729], [0.157, 6.109, 15.711], [6.177, 6.445, 11.544], [3.565, 7.927, 10.946], [9.263, 0.098, 11.451], [4.288, 3.888, 12.012], [9.438, 5.692, 9.463], [2.338, 2.895, 6.098], [9.827, 4.38, 18.021], [3.536, 6.624, 10.043], [7.267, 7.081, 12.579], [3.351, 7.867, 7.694], [0.69, 3.065, 5.966], [9.98, 10.101, 7.469], [4.397, 5.188, 6.208], [4.947, 10.202, 9.911], [5.976, 9.154, 9.247], [5.34, 5.083, 11.803], [5.934, 4.643, 6.005], [2.359, 10.478, 5.943], [3.961, 5.355, 7.777], [3.424, 9.337, 5.521], [2.252, 0.192, 7.575], [2.692, 1.472, 5.348], [4.458, 0.77, 8.783], [8.807, 7.499, 6.667], [10.143, 7.243, 7.53], [4.354, 6.725, 5.594], [0.36, 7.884, 10.086], [8.189, 3.644, 10.474], [9.359, 4.134, 12.801], [9.003, 0.622, 8.251], [7.481, 0.161, 7.821], [-0.049, 7.336, 12.654], [3.217, 5.247, 23.979], [4.367, 3.496, 24.404], [9.701, 8.412, 19.509], [3.31, 3.31, 17.863], [0.343, 0.501, 17.386], [4.536, 7.358, 17.239], [9.617, 3.506, 24.408], [4.17, 3.931, 13.651], [4.19, 5.141, 18.703], [3.233, 3.066, 20.048], [1.925, 3.504, 24.355], [8.56, 6.446, 20.178], [4.688, 5.247, 22.59], [2.307, 7.158, 17.308], [0.422, 7.238, 20.73], [4.686, 8.749, 22.588], [9.614, 10.505, 24.403], [6.522, 8.728, 20.025], [7.172, 10.503, 24.354], [7.214, 8.753, 22.396], [4.688, 1.75, 22.585], [0.694, 3.542, 20.851], [1.922, 10.5, 24.351], [3.753, 2.784, 15.877], [1.235, 0.357, 15.728], [1.966, 1.756, 22.396], [0.957, 9.316, 18.742], [1.964, 8.754, 22.391], [3.25, 0.367, 20.179], [4.364, 10.499, 24.4], [4.362, 6.997, 24.403], [7.766, 8.319, 18.498], [-0.404, 5.131, 19.998], [0.552, 10.505, 22.878], [1.51, 1.769, 20.21], [7.215, 5.251, 22.398], [9.613, 7.002, 24.404], [2.311, 8.151, 11.97], [7.17, 7.006, 24.354], [6.489, 7.513, 16.551], [5.806, 3.5, 22.878], [8.46, 1.498, 20.452], [0.556, 3.506, 22.88], [4.011, 8.612, 15.925], [3.903, 0.442, 13.484], [7.217, 1.755, 22.397], [5.814, 3.443, 20.776], [7.174, 3.503, 24.355], [3.12, 5.374, 20.332], [3.215, 8.748, 23.976], [8.465, 8.752, 23.982], [4.846, 1.728, 20.059], [5.802, 6.999, 22.879], [8.468, 5.252, 23.982], [1.921, 7.004, 24.347], [3.22, 1.749, 23.979], [3.159, 7.281, 20.395], [6.997, 5.128, 20.214], [5.803, 10.501, 22.878], [-0.563, 8.754, 22.592], [1.844, 1.887, 18.158], [8.504, 9.943, 20.285], [5.974, 6.888, 20.751], [4.872, 2.025, 18.127], [8.469, 1.754, 23.983], [2.287, 9.075, 20.288], [-0.562, 1.758, 22.592], [1.966, 5.249, 22.394], [0.551, 7.003, 22.875], [4.42, 5.6, 16.01], [5.963, 10.636, 20.706], [-0.564, 5.253, 22.59], [5.016, 8.589, 18.766], [-0.309, 6.89, 18.231], [8.342, 3.235, 17.642], [3.179, 4.81, 14.932], [2.233, 1.699, 14.426], [8.6, 3.746, 20.467], [5.559, 0.139, 11.338], [8.287, 8.514, 14.733], [7.528, 1.941, 18.74], [2.683, 6.29, 14.086], [1.532, 5.218, 19.11], [4.824, 2.417, 11.73], [6.782, 10.298, 16.447], [0.97, 6.021, 17.292], [5.804, 1.768, 15.809], [0.815, 10.415, 20.916], [2.138, 4.577, 16.7], [9.387, 9.488, 17.14], [1.659, 1.874, 12.447], [3.984, 8.73, 13.87], [7.738, 8.842, 16.513], [0.22, 5.478, 13.619], [9.533, 1.971, 16.947], [-0.382, 1.515, 19.454], [1.612, 3.893, 14.406], [7.389, 3.224, 16.143]]}, "notes_on_the_results": {"known_limit": "Where our DFT code holds a lanthanide's 4f shell in the core, it uses pslibrary's PAW files with an added f projector. That projector was set by agreement with VASP, so a repeat in VASP isn't wholly independent. "}, "run_times": ["melt and quench of 2 cells with the learned potential PET-MAD, 64 runs (170 atoms): 2,054 to 5,430 s each on 4 vCPUs (AMD EPYC, Intel Xeon).", "r²SCAN relaxation in our DFT code, 128 runs (170 atoms): 115 to 960 s each on 16 vCPUs (AMD EPYC, Intel Xeon).", "HSE06 single point in our DFT code, 4 runs (170 atoms): 704 to 1,156 s each on 16 vCPUs (AMD EPYC, Intel Xeon)."]}